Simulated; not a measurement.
{"film": "amorphous In–Ga–Zn oxide (In:Ga:Zn = 4:1:1)", "defect": "one H in an oxygen vacancy", "method": "Plane-wave PAW DFT in VASP 6.6.1, with the potentials In_d, Ga_d_GW, Zn, O and H, at 450 eV, in a periodic amorphous cell of about 72 metal atoms, made self-consistent at the one k-point (¼, ¼, ¼). Each run begins with a rough one in PBEsol, which in a charged cell gives a BRMIX warning, as it starts from neutral atoms. Every run is a single point at a structure that r²SCAN relaxed in our DFT code, in a cell that a learned potential had quenched. A defect's structure is a minimum from a search about one site. It needn't be the lowest there, nor its charge the stable one. The cell has one defect for about 100 O, and a uniform background cancels any charge. Its O are matched to the perfect film's by the least movement, which also names any vacant site, and a distance from the defect is from the nearest of that site and its H. r²SCAN and LAK are meta-GGAs, and HSE06 is a screened hybrid. A shift is a core electron's binding energy, as XPS sees it, less its element's mean in the perfect cell. An initial-state shift has no hole, and is that of the depth of r²SCAN's 1s level, for the metals too. A shift with the hole comes from the cost in total energy of taking an electron from one atom's O 1s, In 3d, Ga 2p or Zn 2p shell and out of the cell, while the valence electrons relax, without spin, and the atoms and the other core electrons are held. That cost less the 1s level's depth is set against its mean over eight O, or two atoms of that metal, drawn at random from the perfect cell, and the difference is added to the initial-state shift. A defect's cell is aligned with the perfect one on the levels of the half of the atoms that lie furthest from the defect. The atoms described are any hydroxyl's O, the nearest metal to any H on metal and, where electrons are trapped, the nearby metal or pair of metals whose spheres gain most s electrons in r²SCAN. Beside an H, those must also match the metals that hold the electrons in our DFT code. If that leaves no O or no metal, the most changed one is added, which is that within 4 Å whose 1s level the defect moves most, up or down. In, Ga and Zn count as bonded to O within 2.65, 2.35 and 2.5 Å, and to H within 2.45, 2.2 and 2.25, and H to O within 1.3.", "film's_making": "The film is modelled by 7 cubic, periodic and stoichiometric cells of 174 atoms, with no surface and no hydrogen of their own. A learned potential cooled each from a melt, at 10 K/ps from 1,900 to 700 K, at no pressure. 1 more of this film's cells was dropped for beginning to crystallise. r²SCAN relaxed the cells to zero pressure, though a cube keeps a shear stress of about 1 GPa, and aged them: it put a vacancy (neutral, and +2) or a proton at each O, or a hydride beside each metal atom, relaxed, undid that and relaxed again, and kept any form that was over 0.04 eV lower with no O–O or metal–metal bond. A wider search can still find lower ones. A sputtered or ALD film isn't made so, and its structure may differ.", "known_errors": "An initial-state shift can have the wrong sign beside a defect: in our first 450 or so defects, r²SCAN's hole added 0.4 to 1.0 eV at a hydroxyl, and took 0.3 to 1.0 eV from a metal with trapped electrons, 0.2 ± 0.1 from a hydride's metal and 0.1 ± 0.2 from an O beside a vacancy. Beside a charged defect that was alone, with no free carriers, the shifts would be roughly 0.2 eV higher for each positive charge and lower for each negative one, which can be 100% of them, and that isn't added. The few drawn atoms leave the zero of the shifts with a hole unsure by about 0.04 eV, or 8% of a shift of 0.5 eV. In five defects' cells, a cutoff of 600 eV or four k-points moved r²SCAN's shifts by at most 0.01 eV, or 2% of their mean size. Between gases, such shifts were within about 5% of those of PySCF with all electrons, though each metal had only two or three gases. No larger cell was tried, and no second code has repeated a film.", "lab_check": "Against hydroxyls' measured O 1s shifts in eight crystalline hydroxides and oxyhydroxides, r²SCAN's were 14% (0.16 eV) off on average, mostly too small, which passes our bar of 25%. LAK's and HSE06's were 12% off. In amorphous InGaZnO₄, ZnGa₂O₄ and ZnAl₂O₄, seven separations of O 1s from a metal's line, less the same in that metal's own oxide, were 92% (0.23 eV) off in r²SCAN, which misses that bar, though the sources themselves scatter by 0.1 to 0.3 eV. The shifts of metal–metal bonds in GaSe and InSe had the right sign and were 33% too small, but are too few for a test. No shift at a vacancy or a hydride was checked.", "series": "XPS shifts: single H atoms in oxygen vacancies in amorphous In–Ga–Zn oxide (In:Ga:Zn = 4:1:1)", "cell": {"name": "cell 4, site 98", "atoms_with_no_defect": "In48 Ga12 Zn12 O102", "side_Å": 13.05, "film's_density_g/cm³": 6.37}, "charge": "+1", "hydrogen_is": "H on metal", "metals_about_the_vacant_site_in_the_perfect_film": "In3Zn", "atoms_within_4_Å_of_the_defect_or_described_below,_by_their_numbers_in_this_cell,_xyz_in_Å": "the vacant site: -0.18 0.11 0.19; H 173: 0.00 0.00 0.00; In 22: 1.04 1.26 -0.91; Zn 62: 0.98 -1.53 1.21; In 37: -2.07 -0.63 -0.78; In 17: -1.03 1.96 1.52; O 133: -2.49 1.12 0.32; O 102: 0.74 1.13 2.37; O 73: -0.78 -1.74 -1.96; O 76: -2.25 -1.49 1.50; O 95: 1.19 -2.66 -0.28; Zn 61: 1.29 -1.72 -2.03; O 115: 2.42 -0.15 -1.71; O 157: 0.11 3.08 0.17; O 110: 2.85 -0.73 1.27; O 142: 2.57 1.92 0.40; O 117: 0.19 1.88 -2.66; O 98: 0.35 -1.72 2.97; Ga 54: 2.57 0.99 2.05; O 130: -2.08 0.98 3.20; O 134: -2.66 0.65 -2.57; Ga 53: -3.29 -0.24 2.41; In 3: -0.07 0.46 4.16", "atoms": [{"line": "O 1s of atom 133", "is": "the most changed O within 4 Å", "neighbours_(and_how_many_O_each_metal_has)": "In at 2.08 Å (5 O), In at 2.10 Å (5 O), In at 2.13 Å (6 O)", "from_the_defect_Å": 2.52, "in_the_perfect_film": "In at 2.13 Å (6 O), In at 2.14 Å (6 O), In at 2.20 Å (6 O)", "moved_from_there_Å": 0.3, "initial-state_shift_in_r²SCAN_eV": 0.46, "of_which_the_change_from_the_perfect_film_eV": 0.35, "shift_with_the_hole_eV": {"r²SCAN": 0.35, "LAK": 0.37, "HSE06": 0.38}}, {"line": "In 3d of atom 22", "is": "the nearest metal to an H on metal", "neighbours": "O at 2.04, 2.12, 2.12 and 2.31 Å; H at 1.87 Å; nearest metal Zn at 3.19 Å", "from_the_defect_Å": 1.87, "in_the_perfect_film": "O at 2.04, 2.09, 2.12, 2.12 and 2.29 Å; nearest metal In at 3.20 Å", "moved_from_there_Å": 0.09, "initial-state_shift_in_r²SCAN_eV": 0.37, "of_which_the_change_from_the_perfect_film_eV": 0.46, "shift_with_the_hole_eV": {"r²SCAN": 0.19, "LAK": 0.19, "HSE06": 0.17}}], "other_atoms_within_4_Å": {"columns": "the atom (and its neighbours), its distance from the defect in Å, its initial-state shift in r²SCAN, and the change in that from the perfect film, in eV", "rows": ["Zn 62 (3 O and 1 H, was 4 O) 2.18 0.38 0.77", "In 37 (5 O and 1 H, was 6 O) 2.25 0.57 0.40", "In 17 (5 O, was 6 O) 2.43 0.14 0.31", "O 102 (In2Ga) 2.57 0.32 0.34", "O 73 (In2Zn) 2.73 0.12 0.24", "O 76 (In3Ga) 2.93 0.31 0.16", "O 95 (In2Zn2) 2.93 -0.23 0.22", "Zn 61 (4 O) 2.96 0.01 0.07", "O 115 (In2Zn2) 2.97 -0.16 0.02", "O 157 (In4) 2.98 0.39 0.21", "O 110 (InGaZn2) 3.20 0.02 0.14", "O 142 (In3Ga) 3.23 0.24 0.06", "O 117 (In3) 3.26 -0.30 0.06", "O 98 (In3Zn) 3.37 0.02 0.16", "Ga 54 (5 O) 3.44 0.10 0.12", "O 130 (In2Ga2) 3.67 0.67 0.15", "O 134 (In3Ga) 3.75 0.57 -0.03", "Ga 53 (4 O) 3.84 0.28 0.06", "In 3 (6 O) 3.99 -0.06 0.09"]}, "initial-state_shifts_in_r²SCAN_of_the_cell's_101_O": {"mean_change_from_the_perfect_film_of_the_13_within_4_Å_eV": 0.16, "greatest_eV": {"here": 0.67, "at_the_same_sites_in_the_perfect_film": 0.64}, "number_over_+0.8_eV": {"here": 0, "at_the_same_sites_in_the_perfect_film": 0}}, "rough_addition_to_the_shifts_beside_the_defect_if_it_were_alone,_with_no_background_or_free_carriers,_as_a_point_charge_in_the_film's_calculated_static_permittivity_eV": 0.18, "mean_seconds_for_one_hole_on_16_vCPUs,_with_the_last_two_starting_from_r²SCAN's_orbitals": {"the start in PBEsol": 228, "r²SCAN": 438, "LAK": 500, "HSE06": 2562}, "run_times": ["r²SCAN ground state, with core levels and field gradients, in VASP, 2 runs (174 atoms): 719 to 749 s each on 16 vCPUs (AMD EPYC).", "single points with a core hole in r²SCAN, then LAK, then HSE06, in VASP, 2 runs (174 atoms): 3,603 to 3,858 s each on 16 vCPUs (AMD EPYC, Intel Xeon).", "LAK ground state, with core levels and field gradients, in VASP (174 atoms): 1,085 s on 16 vCPUs (AMD EPYC).", "HSE06 ground state, with core levels and field gradients, in VASP (174 atoms): 4,547 s on 16 vCPUs (AMD EPYC)."]}